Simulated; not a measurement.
{"formula": "Bi3AsS6", "space_group": "Cmc2_1", "property": "point defect", "of": {"defect": "S vacancy", "site": ["S", "8b", 0.169, 0.0266, 0.2393]}, "method": {"name": "r²SCAN+rVV10 supercell at one k-point, searched from several starting structures in PBEsol, corrected for its size, and set against HSE06's band edges", "program": "VASP 6.6.1, with our DFT code for the band edges and the permittivity, and pydefect 0.10.1 for the correction", "known_error": "Seven anion vacancies' levels were 0.6 eV from measured ones on average; formation energies were 0.5 eV off for Schottky and Frenkel pairs, nearly all in halides, and a like calculation of neutral oxygen vacancies was 0.8 eV off."}, "notes": ["Charges from +4 to 0 were calculated, in a supercell of 60 atoms whose images lie 11.1 Å apart. There, at one mean-value k-point, away from Γ, VASP relaxed 17 defect structures with PBEsol, and then, with r²SCAN+rVV10, the best at each charge that the defect held. A relaxation stops, often at its first step in the second functional, once it is predicted to gain under 4 meV more in the first or 8 meV in the second, and that gain is counted. One that runs out of steps may have up to 50 meV left. The size correction (after Kumagai and Oba) uses a static permittivity of 37 to 46 by axis. Of three sites it is on the one that is lowest at a charge of +2, by 0.44 and 0.55 eV in PBEsol. Its other charges were started only there, and on another site its levels may differ. Of the four sites that S has, only three were calculated.", "The remaining notes are on the crystal's structure and ground state.", "Without spin–orbit coupling, the gap in r²SCAN+rVV10 of a compound of Pb, Bi or Po can be far wider than the real one, as it is in PbTe and Bi₂Te₃.", "With spin–orbit coupling a gap in r²SCAN+rVV10 is usually too narrow, so it needn't be nearer the real one than the gap without."], "values": {"stable_charges": null, "transition_levels": null, "formation_energy_with_fermi_level_at_valence_band_top_eV": null, "formation_energy_with_fermi_level_in_mid_gap_eV": null}, "structure": {"cell": {"a": 10.864, "b": 13.618, "c": 6.904}, "sites": [["Bi", "4a", 0, 0.1069, 0], ["Bi", "8b", 0.192, 0.3888, 0.025], ["As", "4a", 0, 0.3324, 0.5966], ["S", "4a", 0, 0.2688, 0.2079], ["S", "4a", 0, 0.4721, 0.8176], ["S", "8b", 0.1556, 0.2451, 0.7356], ["S", "8b", 0.169, 0.0266, 0.2393]], "relaxed_in": "r²SCAN+rVV10", "starting_structure": "a calculated one from the Alexandria database"}, "ground_state": {"method": "r²SCAN+rVV10", "program": "our DFT code", "energy_above_hull_meV_per_atom": 89, "magnetic_order": "none"}, "notes_on_the_results": {"notes": ["The band edges are HSE06's, by our DFT code, 1.9 eV apart. Aligned by the mean electrostatic potential, HSE06's valence-band top lies 0.23 eV below r²SCAN+rVV10's, and its conduction-band bottom 0.15 eV above r²SCAN+rVV10's, whose gap is 1.57 eV with the supercell's settings. These values leave out spin–orbit coupling, which narrows the ground state's gap by 0.48 eV. Unless it is said below, a deep level stays put while those edges move, so its depth changes by that edge's shift.", "The defect's levels aren't settled, since at a charge of +4, +3, +2, +1 and 0 the whole cell rearranged. Started from the same rearrangement, the perfect supercell falls by 0.21 eV in PBEsol, so at the search's rough settings the crystal itself isn't stable.", "These further numbers aren't settled. States at a charge of +4, +3, +2, +1 and 0 aren't counted, since the whole cell rearranged. If they are counted, then by r²SCAN+rVV10's own states, at +4, +3, +2, +1 and 0, (+4/+2) lies 0.47 eV above the valence-band top, (+2/+1) lies 0.70 eV below the conduction-band bottom, (+1/0) lies 0.62 eV below the conduction-band bottom and the uncounted state at a charge of +3 misses being stable by 0.37 eV. A carrier in a wide orbital is counted from its band edge there, and moves with it from r²SCAN to HSE06. The energy of so spread an electron depends on the cell. At its one k-point, the perfect crystal's lowest empty level lies 0.01 eV above the conduction-band bottom. The energy of so spread a hole depends on the cell. At its one k-point, the perfect crystal's highest filled level lies 0.19 eV below the valence-band top. A rearranged cell's energy may include the 0.21 eV that the perfect supercell gains too. The formation energy in mid-gap is then 0.31 eV, under the conditions of growth that favour the defect most."]}, "run_times": {"this_property": ["Our DFT code, r²SCAN single point, 2 runs (20 atoms): 20 s (24 k-points) and 80 s (90 k-points) on 4 vCPUs (AMD EPYC).", "Our DFT code, r²SCAN single point with band energies, 3 runs (20 atoms, 24 k-points): from 19 s (bands at 35 k-points) to 24 s (bands at 41 k-points) on 16 vCPUs (AMD EPYC), summing to 62 s.", "Our DFT code, r²SCAN single point with band energies (20 atoms, 24 k-points, bands at 8 k-points): 25 s on 4 vCPUs (AMD EPYC).", "Our DFT code, HSE06 single point with band energies (20 atoms, 36 k-points, bands at 4 k-points): 2.8 min on 32 vCPUs (Intel Xeon).", "Our DFT code, r²SCAN single point with band energies (20 atoms, 54 k-points, bands at 4 k-points): 38 s on 4 vCPUs (Intel Xeon).", "Our DFT code, r²SCAN DFPT Γ-point phonons, permittivity and Born charges with their ground state (20 atoms, 36 k-points, further k-points of its own for the field's response): 2.1 min on 16 vCPUs (Intel Xeon).", "pydefect, finite-size charge corrections, 18 runs: 1 to 4 s each on 4 vCPUs, summing to 42 s.", "Its runs, timed or not, include those on the perfect crystal, and any on an element, but not those behind its hull of competing phases."]}}